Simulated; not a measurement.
{"formula": "Co2PdPt3", "space_group": "P4/mmm", "property": "Bader charges", "method": {"name": "r²SCAN, with Bader's analysis of the density", "program": "our DFT code", "known_error": "In our tests on over 100 crystals, our DFT code's and VASP's mean charges of an element differed by 0.01 e in the median, and by about 0.3 e at most, in perchlorates, where our DFT code's match a calculation with all the electrons."}, "notes": ["Sites are numbered by element in the order of the structure's list, and are given only where an element's atoms differ by 0.05 e or more.", "A Bader charge is not an oxidation state: in a salt it's usually smaller, and in an alloy it also counts how the atoms share the space.", "Our own script averages the atoms' charges, and gives any maximum of the density on a bond between two like atoms of a non-metal or metalloid to those atoms.", "Electrons between the atoms, as in an electride, count as an atom's unless the density has a maximum there.", "The values leave out spin–orbit coupling.", "The remaining notes are on the crystal's structure and ground state.", "r²SCAN puts the magnetic metals Cr, Fe and Co too low in energy beside many of their compounds, so one that has been made can seem unstable, most of all where that element is among its competing phases.", "r²SCAN can give a metal moments that are too large, or that the real one lacks, and can choose the wrong order."], "values": {"mean_charges_e": {"Co": 0.62, "Pd": 0.07, "Pt": -0.43}, "charges_of_unlike_sites_e": {"Pt1": -0.58, "Pt2": -0.36}, "mean_basin_volumes_Å3": {"Co": 9.8, "Pd": 14.2, "Pt": 16.6}}, "structure": {"cell": {"a": 2.705, "c": 11.412}, "sites": [["Co", "2g", 0, 0, 0.3378], ["Pd", "1a", 0, 0, 0], ["Pt", "1d", 0.5, 0.5, 0.5], ["Pt", "2h", 0.5, 0.5, 0.1821]], "relaxed_in": "r²SCAN", "starting_structure": "a calculated one from the Alexandria database"}, "ground_state": {"method": "r²SCAN", "program": "our DFT code", "energy_above_hull_meV_per_atom": 1, "magnetic_order": "ferromagnetic"}, "run_times": {"this_property": ["Our DFT code, r²SCAN single point with Bader charges (6 atoms, 1,296 k-points, spin-polarised): 73 s on 4 vCPUs (AMD EPYC)."]}}